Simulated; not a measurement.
{"formula": "Mg2P2Se6", "space_group": "R-3", "property": "point defect", "of": {"defect": "Cl on Se's site"}, "method": {"name": "DD-RSH-CAM supercell at one k-point, with the atoms held where r²SCAN+rVV10 left them after a search in PBEsol, and corrected for its size", "program": "VASP 6.6.1, with our DFT code for the band gap and the permittivities, and pydefect 0.10.1 for the correction", "known_error": "Seventeen donors' levels were 0.19 eV from measured ones on average, but the six deeper than 0.1 eV were 0.4 off and the worst 1.7."}, "notes": ["Charges from +1 to −1 were calculated, in a supercell of 50 atoms whose images lie 10.0 Å apart. There, at one mean-value k-point, away from Γ, VASP relaxed eight defect structures with PBEsol, and then, with r²SCAN+rVV10, the best at each charge that the defect held. A relaxation stops, often at its first step in the second functional, once it is predicted to gain under 4 meV more in the first or 8 meV in the second, and that gain is counted. One that runs out of steps may have up to 50 meV left. The size correction (after Kumagai and Oba) uses a static permittivity of 5.0 to 10.5 by axis.", "Only the nearest neighbours are listed, so longer bonds may be left out.", "The remaining notes are on the crystal's structure and ground state.", "The gap in r²SCAN+rVV10 is typically 20 to 30% too narrow, by our tests."], "caution": "Some of these results are doubtful; see the notes after them.", "values": {"host_band_gap_eV": 3.43, "stable_charges": [1, 0, -1], "transition_levels": [{"charges": "+1/0", "above_valence_band_eV": 1.44, "below_conduction_band_eV": 1.99}, {"charges": "0/-1", "above_valence_band_eV": 1.54, "below_conduction_band_eV": 1.9}]}, "structure": {"cell": {"a": 6.394, "c": 20.234}, "sites": [["Mg", "6c", 0, 0, 0.1678], ["P", "6c", 0, 0, 0.4451], ["Se", "18f", 0.0016, 0.3384, 0.2514]], "relaxed_in": "r²SCAN+rVV10", "starting_structure": "a measured one from the Crystallography Open Database"}, "ground_state": {"method": "r²SCAN+rVV10", "program": "our DFT code", "energy_above_hull_meV_per_atom": 0, "magnetic_order": "none"}, "notes_on_the_results": {"notes": ["VASP then ran DD-RSH-CAM on three of the defect's structures and on the perfect cell, with the atoms held. Those are the states that were stable in r²SCAN or might become so, and the hybrid hasn't tested any other charge. The valence-band top is the perfect cell's highest level, moved by r²SCAN's step from its k-point to the true top, and the gap of 3.4 eV is DD-RSH-CAM's by our DFT code. DD-RSH-CAM's share of exact exchange falls from 100% at short range to 17% at long range, which is the inverse of the crystal's electronic permittivity, and is half way between at 0.4 Å.", "As the Fermi level rises through the gap, the defect's charge goes from +1 to 0, then −1. (+1/0) lies 1.44 eV above the valence-band top and 1.99 eV below the conduction-band bottom. (0/−1) lies 1.54 eV above the valence-band top and 1.90 eV below the conduction-band bottom.", "Counting from the valence-band top, the study from r²SCAN+rVV10's energies, in HSE06's gap of 3.0 eV, has (+1/0) at 1.05 eV; (0/−1) at 1.35 eV. That puts (+1/0) 1.95 eV and (0/−1) 1.65 eV below HSE06's conduction-band bottom.", "At a charge of +1, it has 1 P at 2.19 Å, where Se had 1 P at 2.19 Å. At a charge of 0, with one unpaired electron and 56% of the atoms' spin on one P and one Cl, it has 2 Mg at 2.46 Å and 1 P at 2.78 Å, where Se had 1 P at 2.19 Å, and lies 0.4 Å off the site. At a charge of −1, it has 2 Mg at 2.40 Å, where Se had 1 P at 2.19 Å (of which 1 P is now 2.96 Å away), and lies 0.7 Å off the site.", "At a charge of +1, DD-RSH-CAM leaves a force of 0.7 eV/Å, net of any in the perfect cell, on an atom, so that state might gain up to some tenths of an eV by relaxing.", "The charge 0 is stable by only 0.05 eV, which is within this method's error, so it may not be stable at all."]}, "run_times": {"this_property": ["Our DFT code, r²SCAN DFPT permittivity and Born charges with their ground state (10 atoms, 81 k-points, further k-points of its own for the field's response): 40 s on 16 vCPUs (AMD EPYC).", "Our DFT code, RPA@r²SCAN dielectric matrix at one q-point with its ground state (10 atoms, 4 k-points, 996 empty bands, 150 eV screening cutoff): 14 s on 16 vCPUs (AMD EPYC).", "Our DFT code, DD-RSH-CAM single point (10 atoms, 50 k-points): 41 s on 16 vCPUs (AMD EPYC).", "Our DFT code, DD-RSH-CAM's screened stand-in single point with band energies (10 atoms, 50 k-points, bands at 4 k-points): 59 s on 16 vCPUs (AMD EPYC).", "Our DFT code, r²SCAN single point, 2 runs (10 atoms): 6 s (50 k-points) and 24 s (196 k-points) on 4 vCPUs (Intel Xeon).", "Our DFT code, r²SCAN single point with band energies, 4 runs (10 atoms): from 7 s (50 k-points, bands at 45 k-points) to 22 s (50 k-points, bands at 65 k-points) on 4 vCPUs, summing to 48 s.", "Our DFT code, HSE06 single point with band energies (10 atoms, 50 k-points, bands at 4 k-points): 74 s on 16 vCPUs (AMD EPYC).", "Our DFT code, r²SCAN DFPT Γ-point phonons, permittivity and Born charges with their ground state (10 atoms, 81 k-points, further k-points of its own for the field's response): 52 s on 16 vCPUs (AMD EPYC).", "pydefect, finite-size charge corrections, 9 runs: 2 s each on 4 vCPUs (Intel Xeon), summing to 18 s.", "Its runs, timed or not, include those on the perfect crystal, and the semilocal search for the defect's structures."]}}